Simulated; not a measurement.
{"formula": "OsTe2", "space_group": "Pa-3", "property": "relaxed structure and ground state", "method": {"name": "PBE", "program": "dft", "in_general": "The crystal is relaxed with density functional theory in a plane-wave PAW code, using PBE, a GGA functional, with spin. DFT starts from a learned potential's guess (PET-MAD or PET-OMat) where that lies near the starting structure, and from the starting structure too where the guess goes far. A few collinear magnetic orders are tried wherever a moment survives, and the relaxation keeps the starting symmetry unless such an order lowers it. All this is at 0 K, for perfectly ordered crystals, without zero-point energy, spin–orbit coupling, a Hubbard U or long-range dispersion forces."}, "values": {"volume_Å3_per_atom": 22.59, "density_g_per_cm3": 10.91, "formation_energy_eV_per_atom": -0.049, "band_gap_eV": 0.0, "magnetic_order": "none"}, "structure": {"cell": {"a": 6.472}, "sites": [["Os", "4a", 0, 0, 0], ["Te", "8c", 0.3721, 0.3721, 0.3721]], "relaxed_in": "PBE", "starting_structure": "a measured one from the Crystallography Open Database", "before_relaxation": {"space_group": "Pa-3", "cell": {"a": 6.397}, "sites": [["Os", "4a", 0, 0, 0], ["Te", "8c", 0.3729, 0.3729, 0.3729]]}}, "measured": ["Measured at an unlisted temperature: a = 6.397 Å (Stingl et al., Zeitschrift für Kristallographie 202, 163, 1992; COD 8104490). The relaxed volume is 3.6% larger. In the measured cell, the relaxed fractional coordinates put every atom within 0.01 Å of its measured place."], "notes_on_the_results": {"notes": ["Relaxed OsTe₂: space group Pa-3, 12 atoms in the primitive cell, 22.59 Å³ per atom, 10.91 g/cm³", "Neighbours: Os has 6 Te at 2.68 Å [OsTe₆ octahedron, angles 85 to 95°]. Te has 3 Os at 2.68 Å and 1 Te at 2.87 Å.", "Formation energy: −0.049 eV per atom, from hcp Os (space group P6_3/mmc) and trigonal Te (space group P3_121).", "Magnetism: no moments. No lower state came from starting with parallel spins.", "Band gap (PBE): none, as the valence and conduction bands overlap, by at least 0.16 eV. The density of states at the Fermi level, averaged over about 0.1 eV, is 0.05 per eV per atom."]}, "run_times": {"this_calculation": ["PBE single point, 5 runs (12 atoms): from 4 s (128 k-points, light settings) to 12 s (432 k-points) on 4 vCPUs (AMD EPYC), summing to 39 s.", "PBE relaxation (12 atoms, 128 k-points, 5 steps): 14 s on 4 vCPUs (AMD EPYC).", "PBE single point with band energies, 2 runs (12 atoms, 250 k-points): 8 s (bands at 9 k-points) and 17 s (bands at 58 k-points) on 4 vCPUs (AMD EPYC).", "PBE single point with band energies (12 atoms, 250 k-points, bands at 163 k-points): 11 s on 16 vCPUs (AMD EPYC).", "Together these used 8.1 vCPU-minutes."]}}